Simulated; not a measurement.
{"formula": "Sr3La4O9", "space_group": "Cc", "property": "piezoelectric response", "method": {"name": "r²SCAN, from the Berry phases and stresses of strained cells, the Born charges and the vibrations at Γ, at 0 K", "program": "dft", "known_error": "In our tests of r²SCAN on three crystals like wurtzite, d₃₃ was 2 to 20% from the measured one, and a soft crystal's coefficients, or those whose electrons' and atoms' parts largely cancel, can be much further off."}, "notes": ["The coefficients are the independent ones of one domain, in Voigt's notation, with x along a and y in the plane of a and b. e is for a held strain, and d for a free crystal. Both change sign in the inverted crystal.", "The remaining notes are on the crystal's structure and ground state.", "The gap in r²SCAN is typically 20 to 30% too narrow, by our tests."], "caution": "Some of these results are doubtful; see the notes after them.", "structure": {"cell": {"a": 11.781, "b": 7.293, "c": 13.427, "beta": 115.21}, "sites": [["Sr", "4a", 0, 0.0652, 0], ["Sr", "4a", 0.0964, 0.1603, 0.276], ["Sr", "4a", 0.1809, 0.4188, 0.9453], ["La", "4a", 0.0961, 0.3593, 0.6592], ["La", "4a", 0.3056, 0.1249, 0.5674], ["La", "4a", 0.3541, 0.3124, 0.225], ["La", "4a", 0.376, 0.1292, 0.863], ["O", "4a", 0.0643, 0.1377, 0.847], ["O", "4a", 0.0927, 0.2656, 0.4725], ["O", "4a", 0.1281, 0.3467, 0.1071], ["O", "4a", 0.1983, 0.0576, 0.682], ["O", "4a", 0.2924, 0.4299, 0.8196], ["O", "4a", 0.3316, 0.1756, 0.3971], ["O", "4a", 0.3696, 0.1863, 0.0443], ["O", "4a", 0.3823, 0.4195, 0.622], ["O", "4a", 0.481, 0.0244, 0.7516]], "relaxed_in": "r²SCAN", "starting_structure": "a calculated one from the Materials Project"}, "values": {"largest_longitudinal_e_C_per_m2": null, "largest_longitudinal_d_pC_per_N": null, "largest_shear_d_pC_per_N": null, "size_of_hydrostatic_d_pC_per_N": null, "largest_longitudinal_g_mV_m_per_N": null, "largest_thickness_coupling_k2_percent": null, "largest_shear_thickness_coupling_k2_percent": null, "largest_clamped_film_e31f_C_per_m2": null, "largest_harvesting_figure_GPa": null, "e_C_per_m2": null, "d_pC_per_N": null}, "ground_state": {"method": "r²SCAN", "program": "dft", "energy_above_hull_meV_per_atom": 38, "magnetic_order": "none"}, "notes_on_the_results": {"notes": ["The numbers that follow are only as calculated, and are too unsure to count as results. A small error in the forces would change the coefficients e by more than a quarter, mostly through the vibration at 27 cm⁻¹. That vibration's kinetic energy is 48% La, 34% Sr and 18% O.", "Piezoelectric stress coefficients, with x along a and y in the plane of a and b: e₁₁ = 0.33, e₁₂ = 0.08, e₁₃ = 0.34, e₁₅ = −0.31, e₂₄ = −0.04, e₂₆ = 0.07, e₃₁ = −0.57, e₃₂ = 0.11, e₃₃ = −0.39 and e₃₅ = 0.95 C/m².", "Elastic constants, with the atoms free and no field: C₁₁ = 144, C₁₂ = 78.3, C₁₃ = 50.5, C₂₂ = 162, C₂₃ = 72.4, C₃₃ = 193, C₄₄ = 51.5, C₅₅ = 43.4, C₆₆ = 39.0, C₁₅ = −2.6, C₂₅ = −3.1, C₃₅ = 1.8 and C₄₆ = −0.3 GPa.", "The longitudinal e is largest in size along (x, y, z) = (−0.65, 0.00, 0.76), at −1.49 C/m². Of that, +0.01 comes from the electrons with the atoms held, and −1.50 from the atoms' shifts, to which the vibration at 27 cm⁻¹ (48% La, 34% Sr and 18% O, by kinetic energy) gives −1.20.", "The coupling k² of a plate's longitudinal thickness vibration is too unsure to count as a result, since a strain or a vibration is so soft that a small error in its stiffness would change it by more than a quarter. A shear thickness vibration's k² is too unsure to count as a result, since a small error in the forces would change it by more than a quarter.", "A clamped film's transverse coefficient e₃₁,f is too unsure to count as a result, since a small error in the forces would change it by more than a quarter.", "The strain coefficients d are too unsure to count one by one, since together they would change by more than a quarter with C₁₁, C₂₂, … C₆₆ each 1 GPa stiffer and the vibrations stiffer by their likely error. Most of that change comes from the vibrations, the lowest of which is at 27 cm⁻¹. So stiffened, the largest longitudinal d would be 10.2 pC/N and the largest shear coefficient would be 15.7 pC/N. A plate's largest voltage coefficient g is less sensitive, and is 45.3 mV m/N in size, with the field along (x, y, z) = (−0.73, 0.00, 0.69). The hydrostatic coefficient is too unsure to count as a result, since a small error in the forces would change it by more than a quarter.", "Those oversensitive figures came out as follows: the longitudinal k² 4.4%, the shear k² 6.5%, e₃₁,f 1.05 C/m², e₃₁,f²/ε 4.2 GPa, the largest longitudinal d 14.8 pC/N, the largest shear coefficient 22.7 pC/N and the hydrostatic coefficient 4.1 pC/N."]}, "run_times": {"this_property": ["r²SCAN DFPT Γ-point phonons, permittivity and Born charges with their ground state (32 atoms, 24 k-points, further k-points of its own for the field's response): 3.4 min on 16 vCPUs (AMD EPYC).", "r²SCAN single point with Berry-phase polarisation, 9 runs (32 atoms, 4×4×4 k-mesh): 25 to 48 s each on 16 vCPUs (AMD EPYC), summing to 5.2 min.", "Together these used 2.3 vCPU-hours."]}}